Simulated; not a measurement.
{"formula": "HfZrNi4Al2", "space_group": "P-6m2", "property": "electric field gradients and quadrupole couplings", "method": {"name": "r²SCAN", "program": "our DFT code", "known_error": "In our tests on 74 crystals, 83 quadrupole couplings of various elements lay typically 10% from the measured ones, and within 25% four times in five, though small ones can be far off."}, "notes": ["The gradients are for atoms at rest. Vzz is the tensor's principal value of largest size. A coupling is the size of eQVzz/h, for the isotope's tabulated quadrupole moment Q (Stone, IAEA, INDC(NDS)-0833, 2021). A site's number counts its element's sites in the structure's order.", "Spin–orbit coupling is left out, which can move the gradients at and beside Hf. In our tests it moved some heavy elements' by next to nothing, and Bi's in Bi₂Se₃ by over half."], "caution": "Some of these results are doubtful; see the notes after them.", "structure": {"cell": {"a": 4.057, "c": 8.046}, "sites": [["Hf", "1a", 0, 0, 0], ["Zr", "1d", "1/3", "2/3", 0.5], ["Ni", "2g", 0, 0, 0.332], ["Ni", "2h", "1/3", "2/3", 0.1645], ["Al", "2i", "2/3", "1/3", 0.2478]], "relaxed_in": "r²SCAN", "starting_structure": "a calculated one from the Open Quantum Materials Database"}, "values": {"sites": {"Hf": {"Vzz_1e21_V_per_m2": -17.4, "asymmetry": 0.0, "isotope": "177Hf", "quadrupole_coupling_size_MHz": 1421, "highest_NQR_line_MHz": 304}, "Zr": {"Vzz_1e21_V_per_m2": -6.83, "asymmetry": 0.0, "isotope": "91Zr", "quadrupole_coupling_size_MHz": 29.1, "highest_NQR_line_MHz": 8.72}, "Ni1": {"Vzz_1e21_V_per_m2": -2.59, "asymmetry": 0.0, "isotope": "61Ni", "quadrupole_coupling_size_MHz": 10.1, "highest_NQR_line_MHz": 5.07}, "Ni2": {"Vzz_1e21_V_per_m2": -3.07, "asymmetry": 0.0, "isotope": "61Ni", "quadrupole_coupling_size_MHz": 12.0, "highest_NQR_line_MHz": 6.01}, "Al": {"Vzz_1e21_V_per_m2": 3.91, "asymmetry": 0.0, "Vzz_axis": "along c", "isotope": "27Al", "quadrupole_coupling_size_MHz": 13.9, "highest_NQR_line_MHz": 4.16}}}, "ground_state": {"method": "r²SCAN", "program": "our DFT code", "energy_above_hull_meV_per_atom": 0, "magnetic_order": "none"}, "notes_on_the_results": {"notes": ["By Löwdin's projections, Al's p orbital along the axis of Vzz holds 0.79 electrons, and the two across it 0.94 each on average. These counts move charge from anions to cations, so they compare only between sites with like neighbours, and to about 0.03 electron. So small an imbalance says little about the gradient.", "The gradient at Ni1 and Ni2 is less sure than the known error says. In our repeats of gradients over 0.3 × 10²¹ V/m² that passed our other checks, our DFT code's and VASP's sizes differed by over a quarter at 17 of 48 sites of Ni and 12 of 44 of Ir, against 4% of all others.", "At Hf, Zr, Ni1 and Ni2, a coarser mesh of k-points may change the gradient by up to a quarter, or by 0.04 × 10²¹ V/m² where it is small."]}, "run_times": {"this_property": ["Our DFT code, r²SCAN single point with electric field gradients (8 atoms, 4,000 k-points): 17 s on 16 vCPUs (AMD EPYC).", "Our DFT code, r²SCAN single point with electric field gradients (8 atoms, 2,048 k-points): 34 s on 4 vCPUs (AMD EPYC).", "Our DFT code, r²SCAN single point (8 atoms, 864 k-points): 23 s on 4 vCPUs (AMD EPYC).", "Together these used 8.3 vCPU-minutes."]}}